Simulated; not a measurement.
{"formula": "LuAuSn", "space_group": "F-43m", "property": "elastic stiffness", "method": {"name": "r²SCAN, from the stresses under strains of about 2% with the atoms relaxed, at 0 K", "program": "dft", "known_error": "In our tests of r²SCAN on semiconductors and insulators without moments, the bulk modulus was typically 6% from the measured one (167 crystals), and the shear modulus 4%, mostly too high (57)."}, "notes": ["The constants are the independent ones, in Voigt's notation.", "The first three moduli are a polycrystal's, as Hill's means of Reuss's and Voigt's bounds, and they give the sound speeds and the Debye temperature. The hydrostatic bulk modulus is a single crystal's, in the limit of zero pressure. The minimum conductivity is Cahill's estimate of what vibrations alone would carry in the same solid fully disordered, at high temperature, and isn't the crystal's.", "An elastically stable crystal can still have unstable vibrations.", "The values leave out spin–orbit coupling.", "The remaining notes are on the crystal's structure and ground state.", "In an intermetallic compound, boride, carbide or silicide of a transition metal, the gap in r²SCAN can be too wide as well as too narrow."], "structure": {"cell": {"a": 6.603}, "sites": [["Lu", "4a", 0, 0, 0], ["Au", "4c", 0.25, 0.25, 0.25], ["Sn", "4b", 0.5, 0.5, 0.5]], "relaxed_in": "r²SCAN", "starting_structure": "a measured one from the Crystallography Open Database"}, "values": {"bulk_modulus_GPa": 95.7, "shear_modulus_GPa": 49.8, "young_modulus_GPa": 127, "poisson_ratio": 0.28, "elastically_stable": true, "elastic_constants_GPa": {"C11": 149, "C12": 69.1, "C44": 57.5}, "density_g_per_cm3": 11.3, "hydrostatic_bulk_modulus_GPa": 95.7, "bulk_modulus_bounds_GPa": [95.7, 95.7], "shear_modulus_bounds_GPa": [49.0, 50.5], "universal_anisotropy_index": 0.15, "bulk_over_shear_modulus": 1.92, "young_moduli_along_x_y_z_GPa": [105, 105, 105], "linear_compressibilities_along_x_y_z_per_TPa": [3.48, 3.48, 3.48], "longitudinal_sound_speed_km_per_s": 3.78, "transverse_sound_speed_km_per_s": 2.1, "mean_sound_speed_km_per_s": 2.34, "debye_temperature_K": 241, "minimum_lattice_thermal_conductivity_W_per_m_K": 0.53}, "measured": ["Measured: mean speed of sound 2.217 km/s (polycrystal)."], "ground_state": {"method": "r²SCAN", "program": "dft", "energy_above_hull_meV_per_atom": 0, "magnetic_order": "none"}, "run_times": {"this_property": ["r²SCAN relaxation in a fixed cell for the elastic constants, 2 runs (3 atoms, 16×16×16 k-mesh): 85 s (5 steps) and 1.8 min (4 steps) on 16 vCPUs (AMD EPYC)."]}}